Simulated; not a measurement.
{"material": "amorphous CaSnO₃ on 4H-SiC", "family": "amorphous insulators on GaN and silicon carbide", "design": {"channel": "4H-SiC", "host": "Sn", "guest": "Ca", "share": 0.5, "nitrogen": 0}, "what": "one periodic stack of amorphous CaSnO₃ and 4H-SiC(0001), with two interfaces", "formula": "Ca21Sn21C120H24O75Si120", "method": "Quenched from the melt with the learned potential PET-MAD, and partly relaxed in r²SCAN with the channel's inner planes held. The barriers use this stack's line-up, HSE06 edges for the channel, and dielectric-dependent PBE0 edges for the vibrating glass. The channel is two mirrored halves, whose backs are capped with hydrogen and face each other across a gap.", "check_against_measurements": {"summary": "Barriers for holes were compared with 18 photoemission values from three groups, mostly of simple oxides on GaN. A change of insulator within one group's values was 0.63 eV off, against 1.03 eV for predicting no change, but among the metal oxides alone it was hardly better than predicting no change. Barriers for electrons failed the same check (1.6 eV off, no better than no change), and oxynitrides, the interface's own dipole and the other properties are unchecked.", "properties": {"barrier for holes": {"bar": "missed, with an error in a change of 0.63 eV, where 0.5 was allowed and predicting no change gives 1.03", "least_change_taken_as_resolved": "0.65 eV"}}, "failed": {"barrier for electrons": "an error in a change of 1.63 eV, against a bar of 0.50 and 1.60 for predicting no change"}}, "known_limit": "Against 12 measured cases on GaN and SiC, ten of this method's conduction edges were within about 0.8 eV, as often high as low. MgO's was about 3 eV too low, and that of an oxide of Al and Ti 1.5 eV too high. So a change in the barrier for electrons between insulators was no better than predicting none.", "caveats": ["By our own rule, a cell is partly crystallised if its cations' strongest Bragg peak is over half a perfect crystal's. Glassy ones have 0.15 to 0.4 of it, and some lie between.", "The hybrid's gaps of these glasses can miss those of real films by about 2 eV either way. Silica's is 9.9 eV against a measured 8.9 (Afanas'ev and Stesmans, 2000), and MgO's barriers on GaN are 2.3 eV for holes and 0.1 for electrons, against a measured 1.2 and 2.8 (Supardan and colleagues, 2019)."], "quench_ps": 14.1, "partly_crystallised": false, "strongest_bragg_peak_of_the_cations": 0.25, "barriers_ev": {"electrons": null, "holes": null}, "r2scan_gap_at_one_k_point_ev": 0.017, "largest_force_left_ev_angstrom": 0.067, "structure_from_learned_potential": {"lattice_angstrom": [[9.228, 5.328, 0.0], [-9.228, 5.328, 0.0], [0.0, 0.0, 47.266]], "sites_fractional": [["Si", 0.0001, 0.5037, 0.581], ["Si", 0.1684, 0.8356, 0.5718], ["Si", 0.0014, 0.0063, 0.5808], ["Si", 0.1689, 0.337, 0.581], ["Si", 0.3382, 0.6771, 0.5807], ["Si", 0.3326, 0.1685, 0.5812], ["Si", 0.4996, 0.5027, 0.581], ["Si", 0.6683, 0.8357, 0.5818], ["Si", 0.5119, 0.0067, 0.58], ["Si", 0.6645, 0.3339, 0.5797], ["Si", 0.8311, 0.6646, 0.5814], ["Si", 0.8364, 0.1727, 0.5802], ["C", 0.1674, 0.6687, 0.5658], ["C", 0.3378, 0.0032, 0.5673], ["C", 0.1681, 0.1695, 0.5668], ["C", 0.3335, 0.5054, 0.5672], ["C", 0.5041, 0.8382, 0.5663], ["C", 0.4975, 0.3334, 0.5668], ["C", 0.6686, 0.6682, 0.567], ["C", 0.8357, 0.0037, 0.567], ["C", 0.6705, 0.1719, 0.5655], ["C", 0.8334, 0.5016, 0.5668], ["C", 0.9996, 0.8357, 0.5676], ["C", 0.0043, 0.3392, 0.567], ["Si", 0.1667, 0.6659, 0.5258], ["Si", 0.3352, 0.0015, 0.5262], ["Si", 0.1668, 0.168, 0.527], ["Si", 0.3335, 0.501, 0.5273], ["Si", 0.5015, 0.8341, 0.5269], ["Si", 0.4992, 0.3336, 0.527], ["Si", 0.6666, 0.6665, 0.5273], ["Si", 0.8335, 0.0008, 0.5272], ["Si", 0.6677, 0.1674, 0.5264], ["Si", 0.8326, 0.4997, 0.527], ["Si", 0.9984, 0.8334, 0.5263], ["Si", 0.0006, 0.3342, 0.5271], ["C", 0.1667, 0.5, 0.5133], ["C", 0.3333, 0.8333, 0.5133], ["C", 0.1667, 1.0, 0.5133], ["C", 0.3333, 0.3333, 0.5133], ["C", 0.5, 0.6667, 0.5133], ["C", 0.5, 0.1667, 0.5133], ["C", 0.6667, 0.5, 0.5133], ["C", 0.8333, 0.8333, 0.5133], ["C", 0.6667, 1.0, 0.5133], ["C", 0.8333, 0.3333, 0.5133], ["C", 0.0, 0.6667, 0.5133], ["C", 0.0, 0.1667, 0.5133], ["Si", 0.1667, 0.5, 0.4732], ["Si", 0.3333, 0.8333, 0.4732], ["Si", 0.1667, 1.0, 0.4732], ["Si", 0.3333, 0.3333, 0.4732], ["Si", 0.5, 0.6667, 0.4732], ["Si", 0.5, 0.1667, 0.4732], ["Si", 0.6667, 0.5, 0.4732], ["Si", 0.8333, 0.8333, 0.4732], ["Si", 0.6667, 1.0, 0.4732], ["Si", 0.8333, 0.3333, 0.4732], ["Si", 0.0, 0.6667, 0.4732], ["Si", 0.0, 0.1667, 0.4732], ["C", 0.1667, 0.6667, 0.4599], ["C", 0.3333, 0.0, 0.4599], ["C", 0.1667, 0.1667, 0.4599], ["C", 0.3333, 0.5, 0.4599], ["C", 0.5, 0.8333, 0.4599], ["C", 0.5, 0.3333, 0.4599], ["C", 0.6667, 0.6667, 0.4599], ["C", 0.8333, 0.0, 0.4599], ["C", 0.6667, 0.1667, 0.4599], ["C", 0.8333, 0.5, 0.4599], ["C", 0.0, 0.8333, 0.4599], ["C", 0.0, 0.3333, 0.4599], ["Si", 0.1667, 0.6667, 0.42], ["Si", 0.3333, 0.0, 0.42], ["Si", 0.1667, 0.1667, 0.42], ["Si", 0.3333, 0.5, 0.42], ["Si", 0.5, 0.8333, 0.42], ["Si", 0.5, 0.3333, 0.42], ["Si", 0.6667, 0.6667, 0.42], ["Si", 0.8333, 0.0, 0.42], ["Si", 0.6667, 0.1667, 0.42], ["Si", 0.8333, 0.5, 0.42], ["Si", 0.0, 0.8333, 0.42], ["Si", 0.0, 0.3333, 0.42], ["C", 1.0, 0.5, 0.4068], ["C", 0.1667, 0.8333, 0.4068], ["C", 0.0, 0.0, 0.4068], ["C", 0.1667, 0.3333, 0.4068], ["C", 0.3333, 0.6667, 0.4068], ["C", 0.3333, 0.1667, 0.4068], ["C", 0.5, 0.5, 0.4068], ["C", 0.6667, 0.8333, 0.4068], ["C", 0.5, 1.0, 0.4068], ["C", 0.6667, 0.3333, 0.4068], ["C", 0.8333, 0.6667, 0.4068], ["C", 0.8333, 0.1667, 0.4068], ["Si", 1.0, 0.5, 0.3667], ["Si", 0.1667, 0.8333, 0.3667], ["Si", 0.0, 0.0, 0.3667], ["Si", 0.1667, 0.3333, 0.3667], ["Si", 0.3333, 0.6667, 0.3667], ["Si", 0.3333, 0.1667, 0.3667], ["Si", 0.5, 0.5, 0.3667], ["Si", 0.6667, 0.8333, 0.3667], ["Si", 0.5, 1.0, 0.3667], ["Si", 0.6667, 0.3333, 0.3667], ["Si", 0.8333, 0.6667, 0.3667], ["Si", 0.8333, 0.1667, 0.3667], ["C", 0.1667, 0.6667, 0.3534], ["C", 0.3333, 0.0, 0.3534], ["C", 0.1667, 0.1667, 0.3534], ["C", 0.3333, 0.5, 0.3534], ["C", 0.5, 0.8333, 0.3534], ["C", 0.5, 0.3333, 0.3534], ["C", 0.6667, 0.6667, 0.3534], ["C", 0.8333, 0.0, 0.3534], ["C", 0.6667, 0.1667, 0.3534], ["C", 0.8333, 0.5, 0.3534], ["C", 0.0, 0.8333, 0.3534], ["C", 0.0, 0.3333, 0.3534], ["H", 0.1667, 0.6667, 0.3307], ["H", 0.3333, 0.0, 0.3307], ["H", 0.1667, 0.1667, 0.3307], ["H", 0.3333, 0.5, 0.3307], ["H", 0.5, 0.8333, 0.3307], ["H", 0.5, 0.3333, 0.3307], ["H", 0.6667, 0.6667, 0.3307], ["H", 0.8333, 0.0, 0.3307], ["H", 0.6667, 0.1667, 0.3307], ["H", 0.8333, 0.5, 0.3307], ["H", 0.0, 0.8333, 0.3307], ["H", 0.0, 0.3333, 0.3307], ["Si", 0.0005, 0.5021, 0.0011], ["Si", 0.1668, 0.8352, 0.9986], ["Si", 0.0039, 0.0046, 0.0007], ["Si", 0.171, 0.3365, 0.9995], ["Si", 0.3312, 0.6682, 0.9995], ["Si", 0.3333, 0.1666, 0.9993], ["Si", 0.4995, 0.5023, 0.9987], ["Si", 0.6761, 0.8393, 0.9982], ["Si", 0.5025, 0.9973, 0.998], ["Si", 0.6693, 0.3352, 0.9996], ["Si", 0.8352, 0.6684, 0.9993], ["Si", 0.8357, 0.1716, 0.9989], ["C", 0.1659, 0.6701, 0.0138], ["C", 0.3351, 0.0004, 0.0126], ["C", 0.1704, 0.1697, 0.0141], ["C", 0.3347, 0.5026, 0.0136], ["C", 0.5038, 0.8333, 0.0129], ["C", 0.5007, 0.3344, 0.0125], ["C", 0.6678, 0.6681, 0.0127], ["C", 0.8376, 0.006, 0.0134], ["C", 0.6673, 0.1673, 0.0131], ["C", 0.8331, 0.501, 0.0141], ["C", 0.0017, 0.8359, 0.0135], ["C", 0.0029, 0.3354, 0.0135], ["Si", 0.1667, 0.6677, 0.0531], ["Si", 0.3337, 0.9999, 0.0524], ["Si", 0.1675, 0.1673, 0.0532], ["Si", 0.3338, 0.5006, 0.0529], ["Si", 0.501, 0.8333, 0.0524], ["Si", 0.5, 0.3334, 0.0525], ["Si", 0.6665, 0.6669, 0.0524], ["Si", 0.8337, 0.0011, 0.0528], ["Si", 0.6666, 0.1664, 0.0526], ["Si", 0.8329, 0.5001, 0.0532], ["Si", 0.0004, 0.8336, 0.0529], ["Si", 0.0005, 0.3333, 0.0529], ["C", 0.1667, 0.5, 0.0665], ["C", 0.3333, 0.8333, 0.0665], ["C", 0.1667, 1.0, 0.0665], ["C", 0.3333, 0.3333, 0.0665], ["C", 0.5, 0.6667, 0.0665], ["C", 0.5, 0.1667, 0.0665], ["C", 0.6667, 0.5, 0.0665], ["C", 0.8333, 0.8333, 0.0665], ["C", 0.6667, 1.0, 0.0665], ["C", 0.8333, 0.3333, 0.0665], ["C", 0.0, 0.6667, 0.0665], ["C", 0.0, 0.1667, 0.0665], ["Si", 0.1667, 0.5, 0.1065], ["Si", 0.3333, 0.8333, 0.1065], ["Si", 0.1667, 1.0, 0.1065], ["Si", 0.3333, 0.3333, 0.1065], ["Si", 0.5, 0.6667, 0.1065], ["Si", 0.5, 0.1667, 0.1065], ["Si", 0.6667, 0.5, 0.1065], ["Si", 0.8333, 0.8333, 0.1065], ["Si", 0.6667, 1.0, 0.1065], ["Si", 0.8333, 0.3333, 0.1065], ["Si", 0.0, 0.6667, 0.1065], ["Si", 0.0, 0.1667, 0.1065], ["C", 0.1667, 0.6667, 0.1199], ["C", 0.3333, 0.0, 0.1199], ["C", 0.1667, 0.1667, 0.1199], ["C", 0.3333, 0.5, 0.1199], ["C", 0.5, 0.8333, 0.1199], ["C", 0.5, 0.3333, 0.1199], ["C", 0.6667, 0.6667, 0.1199], ["C", 0.8333, 0.0, 0.1199], ["C", 0.6667, 0.1667, 0.1199], ["C", 0.8333, 0.5, 0.1199], ["C", 0.0, 0.8333, 0.1199], ["C", 0.0, 0.3333, 0.1199], ["Si", 0.1667, 0.6667, 0.1598], ["Si", 0.3333, 0.0, 0.1598], ["Si", 0.1667, 0.1667, 0.1598], ["Si", 0.3333, 0.5, 0.1598], ["Si", 0.5, 0.8333, 0.1598], ["Si", 0.5, 0.3333, 0.1598], ["Si", 0.6667, 0.6667, 0.1598], ["Si", 0.8333, 0.0, 0.1598], ["Si", 0.6667, 0.1667, 0.1598], ["Si", 0.8333, 0.5, 0.1598], ["Si", 0.0, 0.8333, 0.1598], ["Si", 0.0, 0.3333, 0.1598], ["C", 1.0, 0.5, 0.173], ["C", 0.1667, 0.8333, 0.173], ["C", 0.0, 0.0, 0.173], ["C", 0.1667, 0.3333, 0.173], ["C", 0.3333, 0.6667, 0.173], ["C", 0.3333, 0.1667, 0.173], ["C", 0.5, 0.5, 0.173], ["C", 0.6667, 0.8333, 0.173], ["C", 0.5, 1.0, 0.173], ["C", 0.6667, 0.3333, 0.173], ["C", 0.8333, 0.6667, 0.173], ["C", 0.8333, 0.1667, 0.173], ["Si", 1.0, 0.5, 0.2131], ["Si", 0.1667, 0.8333, 0.2131], ["Si", 0.0, 0.0, 0.2131], ["Si", 0.1667, 0.3333, 0.2131], ["Si", 0.3333, 0.6667, 0.2131], ["Si", 0.3333, 0.1667, 0.2131], ["Si", 0.5, 0.5, 0.2131], ["Si", 0.6667, 0.8333, 0.2131], ["Si", 0.5, 1.0, 0.2131], ["Si", 0.6667, 0.3333, 0.2131], ["Si", 0.8333, 0.6667, 0.2131], ["Si", 0.8333, 0.1667, 0.2131], ["C", 0.1667, 0.6667, 0.2264], ["C", 0.3333, 0.0, 0.2264], ["C", 0.1667, 0.1667, 0.2264], ["C", 0.3333, 0.5, 0.2264], ["C", 0.5, 0.8333, 0.2264], ["C", 0.5, 0.3333, 0.2264], ["C", 0.6667, 0.6667, 0.2264], ["C", 0.8333, 0.0, 0.2264], ["C", 0.6667, 0.1667, 0.2264], ["C", 0.8333, 0.5, 0.2264], ["C", 0.0, 0.8333, 0.2264], ["C", 0.0, 0.3333, 0.2264], ["H", 0.1667, 0.6667, 0.2491], ["H", 0.3333, 0.0, 0.2491], ["H", 0.1667, 0.1667, 0.2491], ["H", 0.3333, 0.5, 0.2491], ["H", 0.5, 0.8333, 0.2491], ["H", 0.5, 0.3333, 0.2491], ["H", 0.6667, 0.6667, 0.2491], ["H", 0.8333, 0.0, 0.2491], ["H", 0.6667, 0.1667, 0.2491], ["H", 0.8333, 0.5, 0.2491], ["H", 0.0, 0.8333, 0.2491], ["H", 0.0, 0.3333, 0.2491], ["O", 0.913, 0.4002, 0.8583], ["O", 0.0407, 0.0483, 0.6713], ["O", 0.5139, 0.1198, 0.6678], ["Sn", 0.0331, 0.5886, 0.7673], ["Ca", 0.5074, 0.1557, 0.9356], ["Sn", 0.9182, 0.3605, 0.8162], ["O", 0.3108, 0.3931, 0.7799], ["O", 0.9516, 0.0163, 0.7558], ["Ca", 0.4693, 0.2254, 0.7092], ["O", 0.0129, 0.5244, 0.6146], ["O", 0.8942, 0.1118, 0.8783], ["O", 0.8017, 0.6023, 0.8461], ["Ca", 0.9236, 0.3546, 0.6969], ["Ca", 0.9038, 0.0665, 0.931], ["O", 0.3879, 0.537, 0.7265], ["O", 0.3141, 0.6686, 0.9663], ["O", 0.5609, 0.6288, 0.6719], ["Sn", 0.4991, 0.5113, 0.7615], ["O", 0.3251, 0.3159, 0.6672], ["O", 0.3262, 0.1619, 0.9643], ["O", 0.9684, 0.8758, 0.9162], ["O", 0.1773, 0.1839, 0.916], ["O", 0.1823, 0.49, 0.681], ["O", 0.0289, 0.2533, 0.8168], ["Ca", 0.6235, 0.4801, 0.6483], ["O", 0.7599, 0.1006, 0.6688], ["O", 0.4299, 0.624, 0.8415], ["Ca", 0.5081, 0.7871, 0.9398], ["Ca", 0.3676, 0.8782, 0.6448], ["Ca", 0.8322, 0.6452, 0.7206], ["O", 0.6556, 0.3304, 0.614], ["O", 0.0088, 0.0084, 0.6154], ["O", 0.4229, 0.99, 0.7244], ["Sn", 0.7887, 0.6737, 0.9254], ["O", 0.1779, 0.3338, 0.9656], ["O", 0.8401, 0.1856, 0.9646], ["Ca", 0.709, 0.4071, 0.878], ["Sn", 0.1732, 0.1689, 0.6394], ["Ca", 0.3438, 0.542, 0.6429], ["O", 0.7129, 0.2962, 0.8109], ["O", 0.2949, 0.0078, 0.9104], ["O", 0.0147, 0.0162, 0.9666], ["Sn", 0.3282, 0.1743, 0.8848], ["Sn", 0.6025, 0.0418, 0.6979], ["Ca", 0.1452, 0.641, 0.9324], ["O", 0.2167, 0.4202, 0.8689], ["O", 0.4453, 0.8202, 0.6867], ["O", 0.9923, 0.563, 0.7256], ["O", 0.8454, 0.6694, 0.9659], ["O", 0.3567, 0.5598, 0.9182], ["O", 0.1419, 0.7566, 0.6599], ["O", 0.492, 0.498, 0.6146], ["O", 0.0542, 0.8731, 0.723], ["Sn", 0.9508, 0.6101, 0.6463], ["Sn", 0.5393, 0.7173, 0.7053], ["O", 0.1896, 0.6731, 0.8841], ["O", 0.6696, 0.8352, 0.6152], ["Sn", 0.8135, 0.695, 0.8097], ["O", 0.3715, 0.0529, 0.7827], ["O", 0.6958, 0.2356, 0.7167], ["O", 0.5204, 0.8298, 0.893], ["O", 0.5411, 0.9449, 0.8311], ["Sn", 0.5496, 0.78, 0.8154], ["Sn", 0.0162, 0.3253, 0.8816], ["O", 0.2366, 0.1656, 0.8481], ["Ca", 0.1971, 0.7666, 0.7066], ["Sn", 0.6955, 0.1979, 0.6397], ["Sn", 0.3314, 0.3794, 0.9362], ["Ca", 0.8197, 0.8597, 0.6483], ["O", 0.3176, 0.1476, 0.6157], ["O", 0.8737, 0.5348, 0.9158], ["O", 0.4655, 0.3417, 0.9101], ["O", 0.836, 0.6669, 0.6723], ["Sn", 0.7327, 0.9135, 0.7602], ["Sn", 0.4316, 0.9272, 0.7641], ["Sn", 0.1486, 0.9916, 0.9393], ["O", 0.8378, 0.6656, 0.6161], ["O", 0.6893, 0.9261, 0.7175], ["O", 0.8397, 0.188, 0.6139], ["Ca", 0.4915, 0.1249, 0.8231], ["O", 0.1738, 0.3296, 0.6159], ["O", 0.5041, 0.9899, 0.9642], ["O", 0.0146, 0.8625, 0.8186], ["O", 0.0243, 0.3718, 0.9213], ["O", 0.1643, 0.8397, 0.9639], ["O", 0.0564, 0.5773, 0.8102], ["O", 0.7134, 0.221, 0.9106], ["O", 0.7016, 0.8561, 0.9647], ["Ca", 0.6961, 0.2839, 0.7621], ["O", 0.595, 0.5976, 0.7998], ["O", 0.6617, 0.7068, 0.7418], ["O", 0.4923, 0.499, 0.9645], ["O", 0.3329, 0.6983, 0.614], ["O", 0.9425, 0.3712, 0.7711], ["Ca", 0.6365, 0.0473, 0.8755], ["O", 0.6746, 0.3347, 0.9652], ["Sn", 0.2416, 0.3697, 0.7014], ["Ca", 0.0799, 0.2647, 0.767], ["Ca", 0.2901, 0.3836, 0.8272], ["O", 0.5077, 0.1823, 0.8681], ["O", 0.4865, 0.7709, 0.7744], ["Ca", 0.119, 0.9255, 0.7732], ["Sn", 0.8451, 0.3584, 0.94], ["O", 0.2567, 0.2078, 0.7234], ["O", 0.2168, 0.7728, 0.7598], ["O", 0.0345, 0.2372, 0.7169], ["O", 0.9947, 0.5022, 0.9672], ["O", 0.5285, 0.0273, 0.6139], ["O", 0.8913, 0.664, 0.7724], ["Ca", 0.9904, 0.0449, 0.8403], ["Ca", 0.0455, 0.6872, 0.8522], ["O", 0.8119, 0.4027, 0.6604], ["Sn", 0.3542, 0.6406, 0.8799], ["Sn", 0.0496, 0.0502, 0.7141], ["O", 0.7653, 0.8757, 0.8037], ["O", 0.6563, 0.0493, 0.768], ["O", 0.5894, 0.4116, 0.7424]]}, "structure_after_r2scan": {"lattice_angstrom": [[9.228, 5.328, 0.0], [-9.228, 5.328, 0.0], [0.0, 0.0, 47.266]], "sites_fractional": [["Si", 0.9974, 0.4998, 0.5806], ["Si", 0.1659, 0.8325, 0.572], ["Si", 0.9982, 0.0017, 0.5799], ["Si", 0.1658, 0.3325, 0.5807], ["Si", 0.3352, 0.6724, 0.5805], ["Si", 0.3299, 0.1643, 0.5809], ["Si", 0.4975, 0.4998, 0.581], ["Si", 0.666, 0.8325, 0.5816], ["Si", 0.5082, 0.0023, 0.5796], ["Si", 0.6621, 0.3301, 0.5797], ["Si", 0.83, 0.6617, 0.5809], ["Si", 0.8337, 0.1691, 0.58], ["C", 0.1649, 0.6655, 0.566], ["C", 0.3354, 1.0, 0.5671], ["C", 0.1658, 0.166, 0.5667], ["C", 0.3311, 0.5014, 0.5674], ["C", 0.5013, 0.8341, 0.5663], ["C", 0.4956, 0.3307, 0.567], ["C", 0.6664, 0.665, 0.5671], ["C", 0.8327, 0.0003, 0.5669], ["C", 0.6678, 0.1682, 0.5655], ["C", 0.8307, 0.4978, 0.5667], ["C", 0.9974, 0.8324, 0.5671], ["C", 0.0015, 0.3353, 0.567], ["Si", 0.1665, 0.6657, 0.5258], ["Si", 0.3347, 0.0007, 0.526], ["Si", 0.1667, 0.1675, 0.5268], ["Si", 0.3332, 0.5004, 0.5273], ["Si", 0.5012, 0.8335, 0.5269], ["Si", 0.4989, 0.3332, 0.5271], ["Si", 0.6663, 0.666, 0.5273], ["Si", 0.8331, 0.0004, 0.5271], ["Si", 0.6674, 0.1669, 0.5264], ["Si", 0.8322, 0.499, 0.5269], ["Si", 0.9985, 0.8329, 0.526], ["Si", 0.0003, 0.3337, 0.5271], ["C", 0.1667, 0.5, 0.5133], ["C", 0.3333, 0.8333, 0.5133], ["C", 0.1667, 1.0, 0.5133], ["C", 0.3333, 0.3333, 0.5133], ["C", 0.5, 0.6667, 0.5133], ["C", 0.5, 0.1667, 0.5133], ["C", 0.6667, 0.5, 0.5133], ["C", 0.8333, 0.8333, 0.5133], ["C", 0.6667, 1.0, 0.5133], ["C", 0.8333, 0.3333, 0.5133], ["C", 0.0, 0.6667, 0.5133], ["C", 0.0, 0.1667, 0.5133], ["Si", 0.1667, 0.5, 0.4732], ["Si", 0.3333, 0.8333, 0.4732], ["Si", 0.1667, 1.0, 0.4732], ["Si", 0.3333, 0.3333, 0.4732], ["Si", 0.5, 0.6667, 0.4732], ["Si", 0.5, 0.1667, 0.4732], ["Si", 0.6667, 0.5, 0.4732], ["Si", 0.8333, 0.8333, 0.4732], ["Si", 0.6667, 1.0, 0.4732], ["Si", 0.8333, 0.3333, 0.4732], ["Si", 0.0, 0.6667, 0.4732], ["Si", 0.0, 0.1667, 0.4732], ["C", 0.1667, 0.6667, 0.4599], ["C", 0.3333, 0.0, 0.4599], ["C", 0.1667, 0.1667, 0.4599], ["C", 0.3333, 0.5, 0.4599], ["C", 0.5, 0.8333, 0.4599], ["C", 0.5, 0.3333, 0.4599], ["C", 0.6667, 0.6667, 0.4599], ["C", 0.8333, 0.0, 0.4599], ["C", 0.6667, 0.1667, 0.4599], ["C", 0.8333, 0.5, 0.4599], ["C", 0.0, 0.8333, 0.4599], ["C", 0.0, 0.3333, 0.4599], ["Si", 0.1667, 0.6667, 0.42], ["Si", 0.3333, 0.0, 0.42], ["Si", 0.1667, 0.1667, 0.42], ["Si", 0.3333, 0.5, 0.42], ["Si", 0.5, 0.8333, 0.42], ["Si", 0.5, 0.3333, 0.42], ["Si", 0.6667, 0.6667, 0.42], ["Si", 0.8333, 0.0, 0.42], ["Si", 0.6667, 0.1667, 0.42], ["Si", 0.8333, 0.5, 0.42], ["Si", 0.0, 0.8333, 0.42], ["Si", 0.0, 0.3333, 0.42], ["C", 1.0, 0.5, 0.4068], ["C", 0.1667, 0.8333, 0.4068], ["C", 0.0, 0.0, 0.4068], ["C", 0.1667, 0.3333, 0.4068], ["C", 0.3333, 0.6667, 0.4068], ["C", 0.3333, 0.1667, 0.4068], ["C", 0.5, 0.5, 0.4068], ["C", 0.6667, 0.8333, 0.4068], ["C", 0.5, 1.0, 0.4068], ["C", 0.6667, 0.3333, 0.4068], ["C", 0.8333, 0.6667, 0.4068], ["C", 0.8333, 0.1667, 0.4068], ["Si", 1.0, 0.5, 0.3667], ["Si", 0.1667, 0.8333, 0.3667], ["Si", 0.0, 0.0, 0.3667], ["Si", 0.1667, 0.3333, 0.3667], ["Si", 0.3333, 0.6667, 0.3667], ["Si", 0.3333, 0.1667, 0.3667], ["Si", 0.5, 0.5, 0.3667], ["Si", 0.6667, 0.8333, 0.3667], ["Si", 0.5, 1.0, 0.3667], ["Si", 0.6667, 0.3333, 0.3667], ["Si", 0.8333, 0.6667, 0.3667], ["Si", 0.8333, 0.1667, 0.3667], ["C", 0.1667, 0.6667, 0.3534], ["C", 0.3333, 0.0, 0.3534], ["C", 0.1667, 0.1667, 0.3534], ["C", 0.3333, 0.5, 0.3534], ["C", 0.5, 0.8333, 0.3534], ["C", 0.5, 0.3333, 0.3534], ["C", 0.6667, 0.6667, 0.3534], ["C", 0.8333, 0.0, 0.3534], ["C", 0.6667, 0.1667, 0.3534], ["C", 0.8333, 0.5, 0.3534], ["C", 0.0, 0.8333, 0.3534], ["C", 0.0, 0.3333, 0.3534], ["H", 0.1667, 0.6667, 0.3307], ["H", 0.3333, 0.0, 0.3307], ["H", 0.1667, 0.1667, 0.3307], ["H", 0.3333, 0.5, 0.3307], ["H", 0.5, 0.8333, 0.3307], ["H", 0.5, 0.3333, 0.3307], ["H", 0.6667, 0.6667, 0.3307], ["H", 0.8333, 0.0, 0.3307], ["H", 0.6667, 0.1667, 0.3307], ["H", 0.8333, 0.5, 0.3307], ["H", 0.0, 0.8333, 0.3307], ["H", 0.0, 0.3333, 0.3307], ["Si", 0.9989, 0.4999, 0.0008], ["Si", 0.1658, 0.8328, 0.9989], ["Si", 0.0027, 0.0025, 0.001], ["Si", 0.1693, 0.3343, 0.9995], ["Si", 0.3299, 0.6655, 0.9997], ["Si", 0.3322, 0.1656, 0.9993], ["Si", 0.4991, 0.5006, 0.9986], ["Si", 0.6756, 0.8373, 0.9981], ["Si", 0.5017, 0.9954, 0.998], ["Si", 0.6673, 0.3328, 0.9998], ["Si", 0.8347, 0.6664, 0.0002], ["Si", 0.8347, 0.1696, 0.9993], ["C", 0.164, 0.6671, 0.0135], ["C", 0.3337, 0.9983, 0.0123], ["C", 0.1685, 0.1672, 0.0139], ["C", 0.3334, 0.4998, 0.0134], ["C", 0.5021, 0.83, 0.0126], ["C", 0.499, 0.3324, 0.0123], ["C", 0.6662, 0.6658, 0.0126], ["C", 0.8355, 0.003, 0.0132], ["C", 0.6654, 0.1645, 0.013], ["C", 0.8312, 0.498, 0.014], ["C", 0.0003, 0.8336, 0.0136], ["C", 0.0012, 0.3333, 0.0133], ["Si", 0.1665, 0.6674, 0.0531], ["Si", 0.3338, 0.0, 0.0525], ["Si", 0.1676, 0.1674, 0.0533], ["Si", 0.3339, 0.5005, 0.0529], ["Si", 0.5012, 0.8333, 0.0525], ["Si", 0.5, 0.3334, 0.0526], ["Si", 0.6664, 0.6669, 0.0526], ["Si", 0.8337, 0.001, 0.0529], ["Si", 0.6666, 0.1664, 0.0527], ["Si", 0.8331, 0.4999, 0.0533], ["Si", 0.0007, 0.8336, 0.0531], ["Si", 0.0007, 0.3335, 0.053], ["C", 0.1667, 0.5, 0.0665], ["C", 0.3333, 0.8333, 0.0665], ["C", 0.1667, 1.0, 0.0665], ["C", 0.3333, 0.3333, 0.0665], ["C", 0.5, 0.6667, 0.0665], ["C", 0.5, 0.1667, 0.0665], ["C", 0.6667, 0.5, 0.0665], ["C", 0.8333, 0.8333, 0.0665], ["C", 0.6667, 1.0, 0.0665], ["C", 0.8333, 0.3333, 0.0665], ["C", 0.0, 0.6667, 0.0665], ["C", 0.0, 0.1667, 0.0665], ["Si", 0.1667, 0.5, 0.1065], ["Si", 0.3333, 0.8333, 0.1065], ["Si", 0.1667, 1.0, 0.1065], ["Si", 0.3333, 0.3333, 0.1065], ["Si", 0.5, 0.6667, 0.1065], ["Si", 0.5, 0.1667, 0.1065], ["Si", 0.6667, 0.5, 0.1065], ["Si", 0.8333, 0.8333, 0.1065], ["Si", 0.6667, 1.0, 0.1065], ["Si", 0.8333, 0.3333, 0.1065], ["Si", 0.0, 0.6667, 0.1065], ["Si", 0.0, 0.1667, 0.1065], ["C", 0.1667, 0.6667, 0.1199], ["C", 0.3333, 0.0, 0.1199], ["C", 0.1667, 0.1667, 0.1199], ["C", 0.3333, 0.5, 0.1199], ["C", 0.5, 0.8333, 0.1199], ["C", 0.5, 0.3333, 0.1199], ["C", 0.6667, 0.6667, 0.1199], ["C", 0.8333, 0.0, 0.1199], ["C", 0.6667, 0.1667, 0.1199], ["C", 0.8333, 0.5, 0.1199], ["C", 0.0, 0.8333, 0.1199], ["C", 0.0, 0.3333, 0.1199], ["Si", 0.1667, 0.6667, 0.1598], ["Si", 0.3333, 0.0, 0.1598], ["Si", 0.1667, 0.1667, 0.1598], ["Si", 0.3333, 0.5, 0.1598], ["Si", 0.5, 0.8333, 0.1598], ["Si", 0.5, 0.3333, 0.1598], ["Si", 0.6667, 0.6667, 0.1598], ["Si", 0.8333, 0.0, 0.1598], ["Si", 0.6667, 0.1667, 0.1598], ["Si", 0.8333, 0.5, 0.1598], ["Si", 0.0, 0.8333, 0.1598], ["Si", 0.0, 0.3333, 0.1598], ["C", 1.0, 0.5, 0.173], ["C", 0.1667, 0.8333, 0.173], ["C", 0.0, 0.0, 0.173], ["C", 0.1667, 0.3333, 0.173], ["C", 0.3333, 0.6667, 0.173], ["C", 0.3333, 0.1667, 0.173], ["C", 0.5, 0.5, 0.173], ["C", 0.6667, 0.8333, 0.173], ["C", 0.5, 1.0, 0.173], ["C", 0.6667, 0.3333, 0.173], ["C", 0.8333, 0.6667, 0.173], ["C", 0.8333, 0.1667, 0.173], ["Si", 1.0, 0.5, 0.2131], ["Si", 0.1667, 0.8333, 0.2131], ["Si", 0.0, 0.0, 0.2131], ["Si", 0.1667, 0.3333, 0.2131], ["Si", 0.3333, 0.6667, 0.2131], ["Si", 0.3333, 0.1667, 0.2131], ["Si", 0.5, 0.5, 0.2131], ["Si", 0.6667, 0.8333, 0.2131], ["Si", 0.5, 1.0, 0.2131], ["Si", 0.6667, 0.3333, 0.2131], ["Si", 0.8333, 0.6667, 0.2131], ["Si", 0.8333, 0.1667, 0.2131], ["C", 0.1667, 0.6667, 0.2264], ["C", 0.3333, 0.0, 0.2264], ["C", 0.1667, 0.1667, 0.2264], ["C", 0.3333, 0.5, 0.2264], ["C", 0.5, 0.8333, 0.2264], ["C", 0.5, 0.3333, 0.2264], ["C", 0.6667, 0.6667, 0.2264], ["C", 0.8333, 0.0, 0.2264], ["C", 0.6667, 0.1667, 0.2264], ["C", 0.8333, 0.5, 0.2264], ["C", 0.0, 0.8333, 0.2264], ["C", 0.0, 0.3333, 0.2264], ["H", 0.1667, 0.6667, 0.2491], ["H", 0.3333, 0.0, 0.2491], ["H", 0.1667, 0.1667, 0.2491], ["H", 0.3333, 0.5, 0.2491], ["H", 0.5, 0.8333, 0.2491], ["H", 0.5, 0.3333, 0.2491], ["H", 0.6667, 0.6667, 0.2491], ["H", 0.8333, 0.0, 0.2491], ["H", 0.6667, 0.1667, 0.2491], ["H", 0.8333, 0.5, 0.2491], ["H", 0.0, 0.8333, 0.2491], ["H", 0.0, 0.3333, 0.2491], ["O", 0.8977, 0.3753, 0.8578], ["O", 0.033, 0.0292, 0.6705], ["O", 0.5008, 0.0979, 0.6677], ["Sn", 0.0142, 0.5569, 0.7667], ["Ca", 0.5002, 0.1457, 0.9363], ["Sn", 0.9015, 0.3304, 0.8158], ["O", 0.2954, 0.3594, 0.78], ["O", 0.9366, 0.9885, 0.7551], ["Ca", 0.4549, 0.1973, 0.7089], ["O", 0.0055, 0.5144, 0.6145], ["O", 0.8827, 0.0926, 0.8789], ["O", 0.7833, 0.575, 0.8461], ["Ca", 0.9074, 0.3263, 0.6962], ["Ca", 0.8927, 0.0553, 0.9324], ["O", 0.3701, 0.5123, 0.7278], ["O", 0.3114, 0.6621, 0.9662], ["O", 0.5337, 0.5873, 0.6741], ["Sn", 0.4833, 0.4816, 0.7617], ["O", 0.3092, 0.2967, 0.6667], ["O", 0.3228, 0.1614, 0.964], ["O", 0.9595, 0.8633, 0.9163], ["O", 0.1701, 0.1712, 0.9161], ["O", 0.17, 0.4721, 0.6826], ["O", 0.0133, 0.2249, 0.8168], ["Ca", 0.606, 0.4562, 0.6482], ["O", 0.7482, 0.0822, 0.6682], ["O", 0.421, 0.6028, 0.8418], ["Ca", 0.5022, 0.7741, 0.9399], ["Ca", 0.3526, 0.8652, 0.6438], ["Ca", 0.816, 0.6192, 0.7197], ["O", 0.6503, 0.3209, 0.6141], ["O", 0.0025, 0.9989, 0.6147], ["O", 0.4087, 0.9587, 0.7243], ["Sn", 0.7896, 0.6655, 0.9273], ["O", 0.1736, 0.3293, 0.9654], ["O", 0.8366, 0.1798, 0.9647], ["Ca", 0.6928, 0.3857, 0.8782], ["Sn", 0.1632, 0.1559, 0.6383], ["Ca", 0.3317, 0.5279, 0.643], ["O", 0.6966, 0.2654, 0.8103], ["O", 0.2862, 0.9939, 0.9111], ["O", 0.0104, 0.0094, 0.9666], ["Sn", 0.3187, 0.1585, 0.8852], ["Sn", 0.5883, 0.0145, 0.697], ["Ca", 0.1454, 0.6286, 0.9327], ["O", 0.2033, 0.4029, 0.8682], ["O", 0.4332, 0.7946, 0.6853], ["O", 0.9704, 0.5315, 0.7252], ["O", 0.8454, 0.665, 0.9666], ["O", 0.3463, 0.5418, 0.9181], ["O", 0.1275, 0.7356, 0.6602], ["O", 0.4887, 0.494, 0.6148], ["O", 0.0385, 0.8469, 0.7224], ["Sn", 0.9367, 0.5915, 0.6459], ["Sn", 0.5217, 0.6905, 0.7057], ["O", 0.1813, 0.6574, 0.8834], ["O", 0.6663, 0.829, 0.6151], ["Sn", 0.7968, 0.6658, 0.8094], ["O", 0.3499, 0.014, 0.7835], ["O", 0.6803, 0.206, 0.7166], ["O", 0.5125, 0.8095, 0.8928], ["O", 0.5329, 0.9244, 0.8318], ["Sn", 0.5376, 0.759, 0.8157], ["Sn", 0.0045, 0.3056, 0.8816], ["O", 0.2238, 0.1437, 0.8488], ["Ca", 0.1813, 0.7303, 0.7059], ["Sn", 0.6851, 0.1815, 0.6391], ["Sn", 0.3277, 0.3654, 0.9372], ["Ca", 0.8177, 0.8432, 0.6467], ["O", 0.3121, 0.1396, 0.6154], ["O", 0.8555, 0.5216, 0.9152], ["O", 0.459, 0.3297, 0.9096], ["O", 0.8185, 0.6442, 0.6717], ["Sn", 0.7196, 0.886, 0.7594], ["Sn", 0.4119, 0.8931, 0.7638], ["Sn", 0.1421, 0.9825, 0.9399], ["O", 0.8379, 0.662, 0.6157], ["O", 0.6762, 0.8987, 0.7166], ["O", 0.8342, 0.1801, 0.6139], ["Ca", 0.4739, 0.0972, 0.8232], ["O", 0.167, 0.3208, 0.6158], ["O", 0.5014, 0.9829, 0.9642], ["O", 0.9964, 0.8337, 0.8186], ["O", 0.0146, 0.3654, 0.9205], ["O", 0.1602, 0.8332, 0.9639], ["O", 0.0374, 0.5471, 0.8095], ["O", 0.7053, 0.2076, 0.9111], ["O", 0.6994, 0.85, 0.964], ["Ca", 0.6793, 0.2521, 0.7616], ["O", 0.5797, 0.5639, 0.7998], ["O", 0.6451, 0.6796, 0.7421], ["O", 0.4926, 0.497, 0.9641], ["O", 0.3278, 0.6879, 0.6141], ["O", 0.926, 0.3403, 0.7707], ["Ca", 0.6269, 0.0296, 0.876], ["O", 0.6692, 0.3287, 0.9651], ["Sn", 0.229, 0.3473, 0.7015], ["Ca", 0.0644, 0.2345, 0.7669], ["Ca", 0.2782, 0.3607, 0.8272], ["O", 0.4955, 0.1628, 0.8681], ["O", 0.4631, 0.7375, 0.7758], ["Ca", 0.0995, 0.8915, 0.7726], ["Sn", 0.8372, 0.3468, 0.9405], ["O", 0.2445, 0.1828, 0.7227], ["O", 0.1983, 0.7384, 0.7584], ["O", 0.0221, 0.2117, 0.7167], ["O", 0.9888, 0.4968, 0.9667], ["O", 0.5207, 0.0172, 0.6137], ["O", 0.8761, 0.6359, 0.7722], ["Ca", 0.9782, 0.0191, 0.8413], ["Ca", 0.027, 0.6549, 0.8516], ["O", 0.8022, 0.3835, 0.6604], ["Sn", 0.3439, 0.6214, 0.8799], ["Sn", 0.0384, 0.0258, 0.7132], ["O", 0.7481, 0.8462, 0.8029], ["O", 0.6372, 0.0152, 0.7674], ["O", 0.5728, 0.3826, 0.7422]]}, "definitions": "The barrier for holes is the channel's valence edge less the insulator's, and that for electrons is the insulator's conduction edge less the channel's. By our own rule, the glass's valence edge passes over one filled level for every 20 anions, which in oxides usually puts it 0.2 to 0.7 eV under the highest, and with nitrogen can put it further. Its conduction edge passes over up to as many empty levels that are spread over fewer than ten atoms.", "notes_on_the_results": {"why_null": "Most of this design's stacks have no gap, so charge can cross their interfaces and pin the line-up. The mean barriers are left null, as are those of each stack with no gap."}, "run_times": ["r²SCAN and HSE06 on the channel's crystal (8 atoms): 8 s on 16 vCPUs (Intel Xeon).", "melt, quench and vibrations of the glass with PET-MAD, 6 runs (110 atoms): 1,600 to 2,189 s each on 4 vCPUs (AMD EPYC).", "r²SCAN relaxation of the glass in the DFT code, 6 runs (110 atoms): 118 to 710 s each on 16 vCPUs (AMD EPYC, Intel Xeon).", "levels of the glass in the DFT code, once with HSE06 and twice with dielectric-dependent PBE0, 6 runs (110 atoms): 323 to 599 s each on 16 vCPUs (AMD EPYC).", "melt and quench of the insulator on the channel with PET-MAD, 10 runs (285 atoms): 646 to 2,252 s each on 16 vCPUs (AMD EPYC, Intel Xeon).", "r²SCAN relaxation of the stack in the DFT code, 10 runs (381 atoms): 249 to 651 s each on 16 vCPUs (AMD EPYC, Intel Xeon)."]}